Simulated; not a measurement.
{"formula": "PdPtF5", "space_group": "C2/c", "property": "Bader charges", "method": {"name": "r²SCAN, with Bader's analysis of the density", "program": "our DFT code", "known_error": "In our tests on over 100 crystals, our DFT code's and VASP's mean charges of an element differed by 0.01 e in the median, and by about 0.3 e at most, in perchlorates, where our DFT code's match a calculation with all the electrons."}, "notes": ["A Bader charge is not an oxidation state: in a salt it's usually smaller, and in an alloy it also counts how the atoms share the space.", "Our own script averages the atoms' charges, and gives any maximum of the density on a bond between two like atoms of a non-metal or metalloid to those atoms.", "Electrons between the atoms, as in an electride, count as an atom's unless the density has a maximum there.", "The values leave out spin–orbit coupling.", "The remaining notes are on the crystal's structure and ground state.", "A non-collinear magnetic order, of which none was calculated, may be lower.", "Without a U, r²SCAN can turn an insulating oxide or halide with moments into a metal.", "r²SCAN can give a metal moments that are too large, or that the real one lacks, and can choose the wrong order."], "values": {"mean_charges_e": {"Pd": 1.5, "Pt": 1.37, "F": -0.57}, "mean_basin_volumes_Å3": {"Pd": 14.2, "Pt": 15.0, "F": 13.7}}, "structure": {"cell": {"a": 7.783, "b": 11.347, "c": 5.342, "beta": 109.68}, "sites": [["Pd", "4c", 0.25, 0.25, 0], ["Pt", "4e", 0, 0.0238, 0.25], ["F", "4e", 0, 0.7034, 0.25], ["F", "8f", 0.1803, 0.1486, 0.3019], ["F", "8f", 0.2052, 0.0871, 0.8084]], "relaxed_in": "r²SCAN", "starting_structure": "a calculated one from the Alexandria database"}, "ground_state": {"method": "r²SCAN", "program": "our DFT code", "energy_above_hull_meV_per_atom": 107, "magnetic_order": "antiferromagnetic"}, "notes_on_the_results": {"notes": ["The basins leave out 12% of the cell, where the density is under 0.001 electrons per bohr³."]}, "run_times": {"this_property": ["Our DFT code, r²SCAN single point with Bader charges (28 atoms, 288 k-points, spin-polarised): 3.5 min on 16 vCPUs (AMD EPYC)."]}}